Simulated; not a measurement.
{"formula": "Ag6RhF8", "space_group": "R-3m", "property": "orbital make-up of the electronic states", "method": {"name": "r²SCAN, with Löwdin's projections of the states", "program": "our DFT code", "known_error": "In our tests on 61 crystals, our DFT code and VASP agreed within 0.05 eV on a centre and 1 point on a share nine times in ten, but another choice of orbitals often changes a share by 10 to 60% of itself, and typically moves a centre by 0.1 eV, or by 0.3 for an early metal's d and 0.7 for a metal's p."}, "notes": ["Our DFT code projects the states on free atoms' orbitals, made orthogonal by Löwdin's method, and our own script averages over energy, so counts and shares are approximate.", "A shell's centre is the mean energy of the middle 80% of its filled states, over all its element's atoms, and its marks are the means around their 10% and 90% points. Its count includes its share of the bonds, so a formally empty shell has one too.", "What a shell has below the lowest energy that is counted, as in the 2s bands of N, O and F, is left out, so its count can be short.", "Energies are from the Fermi level, and states are counted down to −12 eV. A shell may have gaps between its marks, so its centre is a mean and needn't be a level. Weight in a distant band can pull a mark far out, and the centre too.", "Densities of states are of both spins, and are converged to about 5%, except beside narrow peaks and in dips. Those at the Fermi level are averaged over about 0.1 eV, so beside a steep edge they take in its tail."], "caution": "Some of these results are doubtful; see the notes after them.", "structure": {"cell": {"a": 6.937, "c": 15.284}, "sites": [["Ag", "18h", 0.1464, 0.8536, 0.4298], ["Rh", "3a", 0, 0, 0], ["F", "6c", 0, 0, 0.3158], ["F", "18h", 0.1276, 0.8724, 0.9199]], "relaxed_in": "r²SCAN", "starting_structure": "a calculated one from the Alexandria database"}, "values": {"filled_shells": {"Ag 4d": {"electrons_per_atom": 9.9, "centre_eV": -2.61, "lower_mark_eV": -4.4, "upper_mark_eV": -1.6}, "Rh 4d": {"electrons_per_atom": 7.0, "centre_eV": -2.52, "lower_mark_eV": -6.8, "upper_mark_eV": -0.5}, "F 2p": {"electrons_per_atom": 5.6, "centre_eV": -4.68, "lower_mark_eV": -6.5, "upper_mark_eV": -1.9}}, "states_at_the_fermi_level_per_eV_per_atom": 0.2, "mean_states_per_eV_per_atom_in_ranges_from_the_fermi_level": {"−1.5 to 0 eV": 0.44, "−0.3 to 0 eV": 0.15, "0 to 0.3 eV": 0.22, "0 to 1.5 eV": 0.044}, "shares_at_the_fermi_level_percent": {"F 2p": 27, "Ag 4d": 12, "Rh 4d": 9, "the rest": 52}, "states_at_the_fermi_level_per_eV_per_atom_of_its_element": {"Ag 4d": 0.061, "Rh 4d": 0.27, "F 2p": 0.1}}, "ground_state": {"method": "r²SCAN", "program": "our DFT code", "energy_above_hull_meV_per_atom": 77, "magnetic_order": "none"}, "notes_on_the_results": {"notes": ["Within 1.5 eV of the Fermi level the density of states, per eV and atom and averaged over about 0.1 eV, is highest (2.17) at the lower end of that range. Unaveraged, it is under 0.002, as in a gap or a very light band, from about +0.27 to +1.67 eV.", "The rest of the states lies in shells that aren't named, such as most elements' outer s, or in no orbital, as between the atoms. At the Fermi level it is so large that the named shells are a poor description. Most metals' empty p shells aren't projected on, so their neighbours' counts and shares take in part of that weight.", "The remaining notes are on the crystal's structure and ground state.", "The ground state's Fermi level lies about 0.3 eV below a gap of about 1.4 eV, with 1 hole between them for every 15 atoms."]}, "run_times": {"this_property": ["Our DFT code, r²SCAN single point with density of states (15 atoms, 7×7×7 k-mesh, 12×12×12 k-mesh for the density of states): 25 s on 16 vCPUs (AMD EPYC)."]}}